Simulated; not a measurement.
{"formula": "LiCrUSe4", "space_group": "Imma", "property": "electric field gradients and quadrupole couplings", "method": {"name": "r²SCAN", "program": "dft", "known_error": "In our tests on 74 crystals, none a known magnet or with a U, 83 quadrupole couplings lay typically 10% from the measured ones, but small ones can be far off, and in four salts with nearly degenerate d orbitals Fe's Mössbauer splittings were mostly 1.6 to 3 times too large."}, "notes": ["The gradients are for atoms at rest. Vzz is the tensor's principal value of largest size. A coupling is the size of eQVzz/h, for the isotope's tabulated quadrupole moment Q (Stone, IAEA, INDC(NDS)-0833, 2021). A site's number counts its element's sites in the structure's order.", "Spin–orbit coupling is left out, which can move the gradients at and beside U. In our tests it moved some heavy elements' by next to nothing, and Bi's in Bi₂Se₃ by over half.", "The gradients are those of the magnetic state, whose order, uneven filling of the orbitals or slight distortion can give a site a gradient or an asymmetry that the structure's symmetry forbids. Where it makes a site's atoms differ, the largest is given. An NQR line leaves out the hyperfine field of that order, which would split it.", "The remaining notes are on the crystal's structure and ground state.", "A partly filled 5f shell has several states in r²SCAN, and a calculation can end in one that is up to 0.1 eV per atom above the lowest, with another gap and another ranking of the magnetic orders.", "The ground state's moments on uranium are the spins alone, without the orbital moments that spin–orbit coupling brings. The real moments on uranium, and their order, may be quite different, or they may vanish.", "r²SCAN puts the filled 5f levels of uranium too high and the empty ones too low, which can close a gap, and then makes its magnetic order unreliable.", "r²SCAN can give a metal moments that are too large, or that the real one lacks, and can choose the wrong order."], "caution": "Some of these results are doubtful; see the notes after them.", "structure": {"cell": {"a": 7.676, "b": 8.431, "c": 10.734}, "sites": [["Li", "4e", 0, 0.25, 0.6421], ["Cr", "4c", 0.25, 0.25, 0.25], ["U", "4a", 0, 0, 0], ["Se", "8h", 0, 0.0433, 0.2597], ["Se", "8i", 0.2461, 0.25, 1.008]], "relaxed_in": "r²SCAN", "starting_structure": "a calculated one from the Alexandria database"}, "values": {"sites": {"Li": {"Vzz_1e21_V_per_m2": -0.04, "asymmetry": 0.09, "Vzz_axis": "along b", "isotope": "7Li", "quadrupole_coupling_size_MHz": 0.039, "highest_NQR_line_MHz": 0.02}, "Cr": {"Vzz_1e21_V_per_m2": -1.37, "asymmetry": 0.23, "isotope": "53Cr", "quadrupole_coupling_size_MHz": 4.95, "highest_NQR_line_MHz": 2.5}, "U": {"Vzz_1e21_V_per_m2": null}, "Se1": {"Vzz_1e21_V_per_m2": -13.0, "asymmetry": 0.28}, "Se2": {"Vzz_1e21_V_per_m2": 14.0, "asymmetry": 0.11}}}, "ground_state": {"method": "r²SCAN", "program": "dft", "energy_above_hull_meV_per_atom": 32, "magnetic_order": "ferromagnetic"}, "notes_on_the_results": {"notes": ["In 10²¹ V/m², Vzz comes out as −15.2 (asymmetry 0.78) at U. That isn't given as a value, since the f shell may be partly filled, and this calculation can't be relied on for which of its orbitals are filled.", "At Cr, Se1 and Se2, a coarser mesh of k-points may change the gradient by up to a quarter, or by 0.04 × 10²¹ V/m² where it is small.", "The remaining notes are on the crystal's structure and ground state.", "The gap depends on the magnetic order: on the k-points of the final runs in r²SCAN, an order with opposed spins at +17.6 meV per Cr or U atom has a gap of about 0.4 eV, where the given order has none.", "The ground state's bands, in r²SCAN, touch or overlap only slightly, and that functional can close a real gap.", "Spin–orbit coupling takes the ground state's density of states at the Fermi level from 0.03 to 0.08 per eV per atom."]}, "run_times": {"this_property": ["r²SCAN single point with electric field gradients (14 atoms, 576 k-points, spin-polarised): 6.5 min on 32 vCPUs (Intel Xeon).", "r²SCAN single point with electric field gradients (14 atoms, 288 k-points, spin-polarised): 9.7 min on 16 vCPUs (Intel Xeon).", "Together these used 6.1 vCPU-hours."]}}